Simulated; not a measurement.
{"formula": "YPS", "space_group": "P4/nmm", "property": "plasma frequency and Fermi velocity", "method": {"name": "r²SCAN", "program": "The DFT code and BoltzTraP2 26.3.1", "known_error": "In our tests on 28 metals, its plasma frequencies missed the measured ones by 13% in the median and were mostly too high, most of all in the magnets Fe and FeSn, at 1.7 and 2.6 times the measured."}, "caution": "Some of these results are doubtful; see the notes after them.", "structure": {"origin_choice": 2, "cell": {"a": 3.702, "c": 8.498}, "sites": [["Y", "2c", 0.25, 0.25, 0.2808], ["P", "2a", 0.75, 0.25, 0], ["S", "2c", 0.25, 0.25, 0.6259]], "relaxed_in": "r²SCAN", "starting_structure": "a calculated one from the Alexandria database"}, "values": {"plasma_frequency_eV": null, "rms_fermi_velocity_1e5_m_per_s": null, "resistivity_times_mean_free_path_1e-16_ohm_m2": null}, "ground_state": {"method": "r²SCAN", "program": "dft", "energy_above_hull_meV_per_atom": 62, "magnetic_order": "none"}, "notes_on_the_results": {"notes": ["The sums over the Fermi surface are at 300 K, without spin–orbit coupling. The plasma frequency is Drude's, unscreened. All electrons are taken to have one mean free path λ, which isn't calculated. Correlations that make electrons heavier are left out. The figures below failed a check, so they are only a guide, and aren't given as values.", "The plasma frequency is 5.45 eV in the ab plane and 0.40 along c, with a root mean square of 4.46. The root-mean-square velocity is 12.2 × 10⁵ m/s. On their own k-mesh, these sums have 0.099 states per eV and atom at the Fermi level.", "The resistivity times λ is 22.5 × 10⁻¹⁶ Ω m² in the ab plane and 2100 along c, with a harmonic mean of 33.5. A product of over 999 isn't given as a value, since it is only rough, and the k-mesh's noise can make it far too low.", "These figures aren't settled: between the two densest k-meshes that were used, the lowest, the middle and the highest plasma frequency differ by 0.00, 0.38 and 0.38 eV, and their root mean square by 7%.", "These figures fail our check of the slopes at some points, where the interpolated ones are about 11% too shallow.", "The remaining notes are on the crystal's structure and ground state.", "The crystal lies 62 meV per atom above another structure of this formula, one from the Materials Project in space group Pnma."]}, "run_times": {"this_property": ["r²SCAN single point with band energies, 8 runs (6 atoms, 196 k-points): from 6 s (bands at 75 k-points) to 26 s (bands at 320 k-points) on 4 vCPUs (Intel Xeon), summing to 1.9 min.", "r²SCAN single point with band energies, 12 runs (6 atoms, 196 k-points): from 6 s (bands at 1,085 k-points) to 24 s (bands at 2,479 k-points) on 16 vCPUs, summing to 3.1 min.", "BoltzTraP2, band interpolation and Boltzmann transport, 5 runs (6 atoms): from 7 s (3 bands, 75 irreducible k-points) to 53 s (4 bands, 2,736 irreducible k-points) on 4 vCPUs (AMD EPYC), summing to 93 s.", "BoltzTraP2, band interpolation and Boltzmann transport, 2 runs (6 atoms, 4 bands): 4.4 min (7,436 irreducible k-points) and 22 min (15,246 irreducible k-points) on 32 vCPUs (AMD EPYC).", "Together these used 15 vCPU-hours."]}}